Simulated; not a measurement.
{"formula": "C8H16Au2N8Ni", "space_group": "C2/m", "property": "relaxed structure and formation energy", "method": {"name": "r²SCAN+rVV10", "program": "dft", "known_error": "On molecular and organic crystals with hydrogen in our tests, none with a Hubbard U, it put 14 formation energies 0.1 eV per atom below their measured enthalpies, and made volumes 5% too small, on average. Its competing phases and elements may have used one too. Put on one zero, their energies agreed within 0.13 meV per atom in nine of ten, but about one magnetic run in fifty ended in another state."}, "notes": ["The values with spin–orbit coupling rest on a further run, with no atom moved and the spins started along c. All the others leave it out.", "The hull is built from a list of measured and predicted phases of these elements, in the same method. Most of those were relaxed by a learned potential and then loosely by DFT, which in a few left the potential's cell as it was.", "In our tests the cohesive energies of 22 transition metals missed by 0.4 eV per atom on average, and a compound carries its elements' errors in proportion.", "The formation energy leaves out zero-point energy, which matters with so much hydrogen, and in our tests those of compounds rich in N–H bonds lay 0.06 to 0.19 eV per atom below their measured enthalpies.", "An organic compound can lie far above the hull and still keep, since its bonds change only over high barriers.", "The groups are judged by their atoms' distances, and leave out bonds to metals.", "A label such as Au1 counts that element's sites, in the structure's order.", "Our list of phases has no other structure of this formula, so none was compared.", "Without a U, the gap in r²SCAN+rVV10 of a compound with moments on an open d shell can be several times too narrow.", "r²SCAN+rVV10 can choose the wrong magnetic order, or give one to a crystal that really has none."], "caution": "Some of these results are doubtful; see the notes after them.", "structure": {"cell": {"a": 10.17, "b": 12.93, "c": 6.276, "beta": 120.55}, "sites": [["Ni", "2a", 0, 0, 0], ["Au", "2b", 0, 0.5, 0], ["Au", "2d", 0, 0.5, 0.5], ["C", "4h", 0, 0.3468, 0.5], ["C", "4i", 0.2837, 0, 0.9146], ["C", "8j", 0.085, 0.2152, 0.0926], ["N", "4h", 0, 0.2569, 0.5], ["N", "4i", 0.1627, 0, 0.8912], ["N", "8j", 0.1197, 0.121, 0.2443], ["H", "8j", 0.0842, 0.1322, 0.3681], ["H", "8j", 0.1188, 0.2856, 0.2045], ["H", "8j", 0.1479, 0.2115, -0.0056], ["H", "8j", 0.2344, 0.1093, 0.3431]], "relaxed_in": "r²SCAN+rVV10", "before_relaxation": {"source": "a measured one from the Crystallography Open Database", "space_group": "C2/m", "cell": {"a": 10.265, "b": 13.075, "c": 6.524, "beta": 119.21}, "sites": [["Ni", "2a", 0, 0, 0], ["Au", "2b", 0, 0.5, 0], ["Au", "2d", 0, 0.5, 0.5], ["C", "4h", 0, 0.3463, 0.5], ["C", "4i", 0.2869, 0, 0.923], ["C", "8j", 0.0853, 0.2139, 0.098], ["N", "4h", 0, 0.2624, 0.5], ["N", "4i", 0.1714, 0, 0.907], ["N", "8j", 0.1133, 0.1209, 0.2309], ["H", "8j", 0.0807, 0.1277, 0.3388], ["H", "8j", 0.1074, 0.274, 0.2019], ["H", "8j", 0.1496, 0.2171, 0.0238], ["H", "8j", 0.2142, 0.1076, 0.3108]]}}, "values": {"formation_energy_eV_per_atom": -0.081, "energy_above_hull_meV_per_atom": 154, "cohesive_energy_eV_per_atom": 4.37, "band_gap_eV": 1.5, "gap_is_direct": true, "least_direct_gap_eV": 1.5, "density_g_per_cm3": 3.16, "volume_Å3_per_atom": 10.15, "magnetic_order": "ferromagnetic", "kind_of_order_is_decided_in_this_method": false, "net_moment_μB_per_formula_unit": 2.0, "formation_energy_with_spin_orbit_eV_per_atom": -0.08, "band_gap_with_spin_orbit_eV": 1.41, "covalent_groups_of_non_metals_per_formula_unit": {"CN": 4, "C2H8N2": 2}, "dimensions_of_bonding": 1, "is_polar": false, "nearest_neighbours_Å": {"N–H": 1.02, "C–H": 1.09, "C–N": 1.16, "Au–C": 1.98, "Ni–N": 2.09}, "neighbours": {"Ni": "6 N at 2.09 Å [NiN₆ octahedron, angles 83 to 97°]", "Au1 and Au2": "2 C at 1.98 Å (180° apart)", "C1 and C2": "1 N at 1.16 Å and 1 Au at 1.98 Å (N–C–Au 173 to 180°)", "C3": "2 H at 1.09 Å (108° apart), 1 N at 1.47 Å and 1 C at 1.52 Å (N–C–C 107°)", "N1": "1 C at 1.16 Å", "N2": "1 C at 1.16 Å and 1 Ni at 2.09 Å (C–N–Ni 157°)", "N3": "2 H at 1.02 Å (107° apart), 1 C at 1.47 Å and 1 Ni at 2.09 Å (C–N–Ni 107°)", "H1": "1 N at 1.02 Å, facing 1 N at 2.18 Å (N–H···N 139°)", "H2 and H3": "1 C at 1.09 Å", "H4": "1 N at 1.02 Å, facing 1 N at 2.93 Å (N–H···N 134°, beyond van der Waals contact)"}, "shortest_distances_of_other_pairs_Å": {"Au–Au": 3.14}, "lowest_mixture_of_other_formulas": [{"formula": "NH3", "space_group": "P2_13", "share_of_atoms": 0.476, "formation_energy_eV_per_atom": -0.365, "structure_is_from": "the Materials Project"}, {"formula": "C3H6N6", "space_group": "P2_1/c", "share_of_atoms": 0.25, "formation_energy_eV_per_atom": -0.23}, {"formula": "C", "share_of_atoms": 0.179}, {"formula": "Ni3AuN", "space_group": "Pm-3m", "share_of_atoms": 0.048, "formation_energy_eV_per_atom": -0.07, "structure_is_by_analogy": true}, {"formula": "Au", "share_of_atoms": 0.048}], "energy_above_that_mixture_meV_per_atom": 154}, "measured": ["Measured at 193 K: a = 10.265 Å, b = 13.075 Å, c = 6.524 Å and β = 119.21° (Inorganic Chemistry, 2003; COD 4312972). The relaxed volume is 7.0% smaller. In the measured cell, the relaxed fractional coordinates put every atom but H within 0.10 Å of its measured place, and every H within 0.22 Å. A measured place of H is often rough, above all where it was found with X-rays, which hardly see H and put it too near the atom that it is bonded to. One C atom's nearest N in the measured crystal lies at 1.10 Å, and in the relaxed one those two lie 1.16 Å apart. Either the calculation or the measurement may be at fault, since published coordinates are often much less sure than the cell.", "Measured: volume 10.92 Å³/atom (193 K, diffraction)."], "notes_on_the_results": {"notes": ["DFT reaches this structure both by itself and after a learned potential has taken the relaxation's first steps. No distortion of lower symmetry was looked for, except any that an order of spins or orbitals brings, so the crystal may be unstable against one.", "Another state ties with parallel spins, which are shown by convention.", "The lowest orders that were compared lie within 1 meV per magnetic atom of each other, so in this method the crystal would order only below about 10 K, if at all, unless other pairs of spins couple more strongly.", "Its volume ends 7% smaller than in the measured structure from which it began. The calculation leaves out thermal and zero-point expansion.", "The strongest bonds, judged by their lengths, form chains and separate AuC₂N₂ groups, and the shortest contact between those is N–H at 2.18 Å. Between atoms other than H it is N–N at 3.02 Å.", "The formation energy is relative to ferromagnetic fcc Ni, fcc Au, graphite, N₂ molecules and H₂ molecules.", "The magnetic order is undecided, since the lowest states are too close to rank with confidence.", "The band gap is direct, at Γ. Both edges of the gap belong to the majority spin."]}, "run_times": {"relaxation_and_ground_state": ["The learned potential PET-OMat, first guess at the structure, which DFT may not use (35 atoms): 13 s on 4 vCPUs (Intel Xeon).", "r²SCAN+rVV10 single point, 12 runs (spin-polarised): from 6 s (35 atoms, 24 k-points, light settings) to 17 s (70 atoms, 12 k-points, light settings) on 16 vCPUs, summing to 2.1 min.", "r²SCAN+rVV10 single point (35 atoms, 24 k-points, light settings): 13 s on 4 vCPUs (AMD EPYC).", "r²SCAN+rVV10 relaxation, 6 runs (spin-polarised): from 10 s (35 atoms, 24 k-points, 2 steps) to 76 s (70 atoms, 64 k-points, 2 steps) on 16 vCPUs (AMD EPYC), summing to 3.1 min.", "r²SCAN+rVV10 single point with band energies, 3 runs (35 atoms, spin-polarised): from 12 s (24 k-points, bands at 13 k-points) to 29 s (128 k-points, bands at 81 k-points) on 16 vCPUs (AMD EPYC), summing to 63 s.", "r²SCAN+rVV10+SOC single point with band energies (35 atoms, 24 k-points, bands at 13 k-points): 2.1 min on 16 vCPUs (AMD EPYC).", "Together these used 2.3 vCPU-hours."]}}